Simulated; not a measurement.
{"material": "amorphous SiO₂/largely crystalline HfO₂ with an oxide layer of 75% Mg and 25% Zr", "family": "dipole layers between amorphous silica and largely crystalline hafnia", "design": {"dopant": "Zr", "codopant": "Mg", "share": 75}, "added_cations_1e14_per_cm2": {"Mg": 5.44, "Zr": 1.81}, "method": "Learned potentials made this structure. NEP89 quenched the two films, and PET-MAD relaxed them, and then, with every mass set to 25 u, melted the middle of the stack at 5000 K, held it at 3200 K for 4.5 ps, cooled it to 1400 K in 9 ps and then to 100 K, and relaxed it. r²SCAN at 500 eV (PAW, Γ point, dipole correction) then relaxed it for up to 12 steps, towards 0.12 eV/Å. Atoms tagged 0 stayed where the potentials put them, and those tagged 2 moved as one body. The undoped stacks' and crystalline oxides' values were calculated beforehand in the DFT code, with the same PAW files. A threshold shift is the vacuum step of a blank, which is the same stack with a layer of HfO₂, less this stack's.", "check_against_measurements": "This method missed its check: for six elements, differences between mean shifts were 0.32 V off, where 0.25 was allowed and predicting no change gives 0.44. That supports a large change's direction, and not its size. The other quantities are unchecked. No measured shift was compared for Zr.", "limits": "There is no silicon channel, gate metal or fixed charge, and the layer was put at the interface by hand. The potentials have no explicit long-range electrostatics. PET-MAD's energies favour large dipoles more than r²SCAN's do, so it probably exaggerates differences between layers. The slab's free faces can set its gap. The melt's height is fixed by an assumed volume for each oxide, which the added thickness mostly repeats.", "note": "This is one small glass. Its step scatters from glass to glass by 0.6 to 1.2 V, depending on the layer, so only the mean of many is a prediction. A state's shares are as the DFT code divides it among the atoms, and another division would give other shares.", "zero_of_the_shifts": "The blank only adds HfO₂ to HfO₂, which should shift nothing, yet its vacuum step lies 0.26 ± 0.05 V from that of the stack with no layer, for an unknown cause. So the zero of these shifts is unsure by about that much, and those from the blank were mostly more negative than the measured ones. This layer's mean shift is negative from the blank and positive from the stack with no layer, so the calculation doesn't show which way it moves a threshold.", "threshold_shift_of_all_cells_V": {"mean": -0.155, "standard_error": 0.074, "cells": 128, "mean_from_the_stack_with_no_layer": 0.11}, "r2SCAN": {"vacuum_step_hafnia_less_silica_eV": -2.387, "slab_gap_eV": 3.641, "highest_filled_state_shares": {"Si": 0.04, "O": 0.94, "Hf": 0.0, "Mg": 0.02, "Zr": 0.0}, "lowest_empty_state_shares": {"Si": 0.0, "O": 0.39, "Hf": 0.61, "Mg": 0.0, "Zr": 0.0}, "threshold_shift_V": 0.914, "largest_force_left_eV_per_angstrom": 0.067, "dopants": {"Mg": {"effective_coordination_number": 4.13, "oxygen_bond_angstrom": 2.043, "share_of_its_oxygens_on_Si": 0.45, "share_of_its_oxygens_on_Hf": 0.65}, "Zr": {"effective_coordination_number": 5.7, "oxygen_bond_angstrom": 2.134, "share_of_its_oxygens_on_Si": 0.23, "share_of_its_oxygens_on_Hf": 0.85}}, "Si_O_Si_bridges": 42, "oxygens_on_one_Si": 12, "O_O_bonds": 0}, "structure_from_the_learned_potentials": {"cell_angstrom": [10.5, 10.5, 28.0], "elements": "Si Si O O O O O Si O O Si O O O Si O O O Si O O Si Si O O O O Si O O O O Si O Si O Si O Si O O O O O Si O Si Si Si O O Si Si O O O O O O Si O O O O O Si O Si Si O Si O O O O Hf O Hf Hf Hf O O O O O O Hf Hf Hf O O O Hf Hf Hf O O O O O Hf O O O O Hf Hf O O Hf O Hf O O O Hf Hf O O O Hf Hf O O Hf O Hf Hf O Hf O Hf O O O O O O O O O O O O O Mg O O Mg Zr O O O Zr Mg Mg O O Mg O Mg O", "tags": "000111010100000011001001000110110001111011011111100000000101101100010110222122122112112112122112112122221111222212121212121111222122111111112222111111111111111111", "positions_angstrom": [[7.484, 8.54, 6.032], [7.099, 0.85, 6.021], [1.597, 6.34, 5.69], [5.876, 10.259, 12.004], [4.161, 2.625, 12.438], [8.414, 10.168, 11.466], [4.735, 9.194, 8.699], [2.024, 9.015, 11.589], [6.748, 2.186, 5.155], [9.997, 1.76, 11.068], [2.865, 2.581, 6.157], [6.34, 3.605, 7.265], [8.898, 7.745, 6.079], [1.711, 3.65, 5.721], [1.023, 4.974, 6.332], [5.766, 0.5, 6.921], [2.687, 4.933, 12.071], [6.719, 7.195, 11.24], [5.43, 6.338, 5.796], [4.28, 2.982, 5.517], [6.698, 0.683, 17.244], [6.027, 9.98, 8.171], [9.657, 0.68, 7.851], [9.214, 4.67, 14.055], [5.428, 6.012, 7.411], [2.886, 7.628, 7.647], [1.308, 4.886, 7.934], [4.014, 4.066, 11.592], [1.424, 6.297, 10.13], [9.919, 5.189, 6.14], [6.683, 0.285, 9.491], [4.22, 3.42, 15.507], [6.574, 5.019, 8.048], [10.076, 2.051, 8.646], [5.82, 3.424, 5.724], [1.65, 2.817, 10.039], [6.693, 7.955, 15.532], [5.285, 5.024, 11.851], [1.581, 6.073, 11.725], [6.456, 7.503, 5.366], [3.655, 1.099, 9.88], [10.089, 4.432, 9.767], [7.07, 8.876, 7.58], [1.914, 7.546, 12.308], [6.615, 5.635, 11.127], [6.6, 4.941, 9.646], [9.131, 5.804, 12.872], [7.0, 0.497, 11.102], [9.849, 0.106, 10.775], [3.097, 2.569, 7.757], [2.08, 8.963, 5.561], [1.762, 10.338, 6.391], [2.645, 7.499, 6.042], [8.332, 1.097, 7.041], [2.472, 10.2, 7.835], [7.482, 9.965, 5.221], [10.321, 6.966, 8.091], [2.6, 8.805, 10.085], [4.007, 6.961, 5.353], [0.453, 5.677, 9.029], [3.038, 9.811, 12.577], [2.395, 1.121, 5.637], [9.663, 10.214, 9.182], [3.971, 3.726, 10.013], [0.201, 0.15, 6.721], [9.241, 6.435, 6.969], [7.943, 5.784, 7.661], [0.064, 2.844, 9.916], [3.154, 8.936, 8.569], [0.569, 9.778, 11.444], [3.11, 2.482, 9.371], [5.884, 4.93, 5.068], [5.504, 4.201, 20.915], [5.507, 7.701, 20.909], [8.032, 0.708, 21.109], [10.302, 7.531, 18.857], [8.029, 7.706, 21.106], [4.248, 0.701, 22.492], [5.47, 0.865, 18.793], [9.498, 4.204, 22.504], [2.778, 7.698, 21.1], [6.717, 9.448, 19.275], [6.801, 3.941, 17.124], [0.257, 0.714, 20.911], [1.507, 9.482, 19.304], [4.325, 5.275, 17.319], [4.249, 4.199, 22.498], [7.957, 2.196, 16.545], [8.022, 9.529, 17.584], [5.538, 2.453, 22.872], [6.324, 3.93, 14.049], [0.253, 4.201, 20.921], [9.498, 7.704, 22.493], [5.022, 2.19, 14.252], [5.427, 4.109, 18.626], [3.098, 2.447, 22.927], [9.161, 2.453, 14.955], [6.642, 2.507, 19.328], [0.289, 9.456, 22.855], [1.506, 2.703, 15.023], [1.666, 9.452, 21.388], [0.256, 7.7, 20.911], [2.782, 0.704, 21.102], [3.099, 9.449, 22.913], [6.379, 6.013, 19.1], [0.304, 0.545, 18.76], [2.797, 2.243, 16.409], [0.543, 5.934, 15.734], [8.348, 5.959, 22.926], [9.501, 0.705, 22.496], [5.508, 0.711, 20.913], [1.662, 2.451, 21.401], [9.525, 3.626, 17.234], [5.537, 9.452, 22.86], [9.23, 0.805, 17.408], [6.914, 5.954, 21.398], [0.095, 3.953, 15.501], [8.029, 4.204, 21.118], [1.041, 7.873, 17.339], [3.099, 5.954, 22.924], [5.301, 7.858, 18.794], [6.916, 9.456, 21.396], [9.468, 9.426, 19.035], [8.814, 7.556, 17.453], [2.624, 9.206, 17.478], [4.238, 2.396, 18.182], [4.246, 7.699, 22.488], [1.661, 5.948, 21.4], [8.35, 9.455, 22.924], [0.28, 4.237, 18.774], [0.288, 5.956, 22.872], [6.914, 2.455, 21.403], [3.438, 7.445, 18.379], [6.88, 1.634, 14.775], [7.031, 6.366, 15.742], [4.253, 9.797, 18.531], [1.758, 0.592, 17.248], [9.376, 5.68, 19.007], [1.446, 5.916, 19.091], [7.977, 5.007, 11.953], [8.35, 2.454, 22.932], [5.537, 5.953, 22.864], [0.29, 2.451, 22.875], [2.778, 4.2, 21.115], [6.127, 8.368, 17.033], [9.444, 7.308, 15.431], [3.864, 0.812, 15.214], [3.122, 8.187, 15.841], [7.0, 8.486, 12.611], [2.371, 6.164, 17.082], [1.019, 2.398, 19.28], [0.116, 5.657, 12.248], [8.772, 7.246, 13.457], [7.894, 3.032, 13.388], [5.666, 4.885, 15.674], [4.126, 0.594, 11.587], [1.705, 4.099, 17.196], [8.059, 8.901, 15.533], [7.876, 5.771, 17.663], [5.769, 8.363, 14.275], [3.913, 9.249, 14.356], [7.201, 1.991, 11.744]]}, "structure_after_r2SCAN": {"cell_angstrom": [10.5, 10.5, 28.0], "elements": "Si Si O O O O O Si O O Si O O O Si O O O Si O O Si Si O O O O Si O O O O Si O Si O Si O Si O O O O O Si O Si Si Si O O Si Si O O O O O O Si O O O O O Si O Si Si O Si O O O O Hf O Hf Hf Hf O O O O O O Hf Hf Hf O O O Hf Hf Hf O O O O O Hf O O O O Hf Hf O O Hf O Hf O O O Hf Hf O O O Hf Hf O O Hf O Hf Hf O Hf O Hf O O O O O O O O O O O O O Mg O O Mg Zr O O O Zr Mg Mg O O Mg O Mg O", "tags": "000111010100000011001001000110110001111011011111100000000101101100010110222122122112112112122112112122221111222212121212121111222122111111112222111111111111111111", "positions_angstrom": [[7.484, 8.54, 6.032], [7.099, 0.85, 6.021], [1.597, 6.34, 5.69], [5.814, 10.31, 11.947], [4.01, 2.672, 12.336], [8.342, 10.218, 11.456], [4.735, 9.194, 8.699], [1.935, 9.024, 11.553], [6.748, 2.186, 5.155], [9.976, 1.748, 11.07], [2.865, 2.581, 6.157], [6.34, 3.605, 7.265], [8.898, 7.745, 6.079], [1.711, 3.65, 5.721], [1.023, 4.974, 6.332], [5.766, 0.5, 6.921], [2.542, 4.951, 12.096], [6.574, 7.273, 11.147], [5.43, 6.338, 5.796], [4.28, 2.982, 5.517], [6.249, 0.721, 17.066], [6.027, 9.98, 8.171], [9.657, 0.68, 7.851], [8.971, 4.682, 13.954], [5.428, 6.012, 7.411], [2.886, 7.628, 7.647], [1.308, 4.886, 7.934], [3.878, 4.14, 11.544], [1.364, 6.336, 10.143], [9.919, 5.189, 6.14], [6.694, 0.29, 9.447], [3.859, 3.398, 15.362], [6.574, 5.019, 8.048], [10.076, 2.051, 8.646], [5.82, 3.424, 5.724], [1.66, 2.691, 10.06], [6.33, 7.924, 15.361], [5.134, 5.121, 11.806], [1.462, 6.112, 11.736], [6.456, 7.503, 5.366], [3.822, 1.178, 9.803], [10.13, 4.41, 9.794], [7.07, 8.876, 7.58], [1.863, 7.575, 12.318], [6.467, 5.713, 11.067], [6.528, 4.944, 9.638], [8.966, 5.872, 12.835], [6.944, 0.537, 11.04], [9.78, 0.112, 10.763], [3.097, 2.569, 7.757], [2.08, 8.963, 5.561], [1.762, 10.338, 6.391], [2.645, 7.499, 6.042], [8.332, 1.097, 7.041], [2.472, 10.2, 7.835], [7.482, 9.965, 5.221], [10.321, 6.966, 8.091], [2.577, 8.834, 10.081], [4.007, 6.961, 5.353], [0.444, 5.673, 9.023], [2.912, 9.883, 12.518], [2.395, 1.121, 5.637], [9.624, 10.211, 9.174], [3.851, 3.853, 9.96], [0.201, 0.15, 6.721], [9.241, 6.435, 6.969], [7.943, 5.784, 7.661], [0.078, 2.814, 9.926], [3.154, 8.936, 8.569], [0.466, 9.729, 11.422], [3.13, 2.51, 9.352], [5.884, 4.93, 5.068], [4.942, 4.201, 20.701], [4.945, 7.702, 20.694], [7.47, 0.708, 20.895], [9.824, 7.554, 18.636], [7.467, 7.706, 20.892], [3.686, 0.701, 22.278], [4.98, 0.865, 18.576], [8.936, 4.204, 22.29], [2.216, 7.698, 20.885], [6.183, 9.446, 19.068], [6.36, 3.938, 16.956], [-0.305, 0.714, 20.697], [0.982, 9.445, 19.071], [3.883, 5.329, 17.11], [3.687, 4.199, 22.284], [7.564, 2.211, 16.348], [7.531, 9.552, 17.404], [4.976, 2.453, 22.658], [6.026, 3.904, 13.959], [-0.309, 4.202, 20.707], [8.936, 7.705, 22.279], [4.726, 2.168, 14.159], [4.965, 4.11, 18.413], [2.536, 2.447, 22.713], [8.843, 2.448, 14.796], [6.137, 2.508, 19.135], [-0.273, 9.456, 22.641], [1.172, 2.672, 14.804], [1.104, 9.452, 21.174], [-0.306, 7.7, 20.697], [2.22, 0.705, 20.888], [2.537, 9.449, 22.699], [5.888, 6.025, 18.907], [-0.185, 0.55, 18.544], [2.418, 2.205, 16.221], [0.292, 5.904, 15.53], [7.786, 5.96, 22.712], [8.939, 0.706, 22.282], [4.946, 0.712, 20.699], [1.1, 2.452, 21.187], [9.102, 3.614, 17.047], [4.975, 9.453, 22.646], [8.783, 0.793, 17.193], [6.352, 5.954, 21.184], [-0.215, 3.907, 15.356], [7.467, 4.205, 20.904], [0.462, 7.936, 17.006], [2.537, 5.954, 22.71], [4.786, 7.851, 18.558], [6.354, 9.456, 21.182], [8.96, 9.44, 18.852], [8.328, 7.569, 17.281], [2.118, 9.217, 17.243], [3.76, 2.412, 17.996], [3.684, 7.699, 22.274], [1.099, 5.949, 21.186], [7.788, 9.455, 22.71], [-0.185, 4.245, 18.569], [-0.274, 5.956, 22.658], [6.352, 2.456, 21.189], [2.896, 7.49, 18.195], [6.579, 1.603, 14.606], [6.586, 6.339, 15.586], [3.762, 9.816, 18.249], [1.278, 0.606, 17.049], [8.907, 5.686, 18.778], [0.945, 5.956, 18.865], [7.814, 5.094, 11.901], [7.788, 2.454, 22.718], [4.975, 5.953, 22.65], [-0.272, 2.451, 22.661], [2.216, 4.201, 20.901], [5.679, 8.362, 16.826], [9.34, 7.492, 15.382], [3.536, 0.784, 15.128], [2.691, 8.147, 15.663], [6.782, 8.557, 12.535], [1.943, 6.166, 16.866], [0.514, 2.392, 19.093], [-0.026, 5.764, 12.252], [8.596, 7.298, 13.445], [7.631, 3.107, 13.244], [5.246, 4.895, 15.479], [4.062, 0.566, 11.499], [1.288, 4.052, 17.033], [7.661, 8.922, 15.378], [7.407, 5.784, 17.447], [5.43, 8.336, 14.093], [3.619, 9.212, 14.271], [7.106, 2.06, 11.586]]}, "run_times": ["melt and quench of 2 cells with the learned potential PET-MAD, 64 runs (162 atoms): 2,016 to 4,498 s each on 4 vCPUs (AMD EPYC, Intel Xeon).", "r²SCAN relaxation, 128 runs (162 atoms): 100 to 1,011 s each on 16 vCPUs (AMD EPYC, Intel Xeon).", "HSE06 single point, 4 runs (162 atoms): 415 to 846 s each on 16 vCPUs (AMD EPYC, Intel Xeon)."]}